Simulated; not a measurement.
{"formula": "GaHfS", "space_group": "P4/nmm", "property": "Bader charges", "method": {"name": "r²SCAN, with Bader's analysis of the density", "program": "our DFT code", "known_error": "In our tests on over 100 crystals, our DFT code's and VASP's mean charges of an element differed by 0.01 e in the median, and by about 0.3 e at most, in perchlorates, where our DFT code's match a calculation with all the electrons."}, "notes": ["A Bader charge is not an oxidation state: in a salt it's usually smaller, and in an alloy it also counts how the atoms share the space.", "Our own script averages the atoms' charges, and gives any maximum of the density on a bond between two like atoms of a non-metal or metalloid to those atoms.", "Electrons between the atoms, as in an electride, count as an atom's unless the density has a maximum there.", "The values leave out spin–orbit coupling."], "values": {"mean_charges_e": {"Ga": -0.54, "Hf": 1.81, "S": -1.27}, "mean_basin_volumes_Å3": {"Ga": 18.1, "Hf": 13.5, "S": 20.6}}, "structure": {"origin_choice": 2, "cell": {"a": 3.559, "c": 8.231}, "sites": [["Ga", "2a", 0.75, 0.25, 0], ["Hf", "2c", 0.25, 0.25, 0.2827], ["S", "2c", 0.25, 0.25, 0.617]], "relaxed_in": "r²SCAN", "starting_structure": "a calculated one from the Alexandria database"}, "ground_state": {"method": "r²SCAN", "program": "our DFT code", "energy_above_hull_meV_per_atom": 30, "magnetic_order": "none"}, "run_times": {"this_property": ["Our DFT code, r²SCAN single point with Bader charges (6 atoms, 784 k-points): 17 s on 4 vCPUs (AMD EPYC)."]}}